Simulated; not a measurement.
{"formula": "Ta5Si3N", "space_group": "P6_3/mcm", "property": "Bader charges", "method": {"name": "r²SCAN, with Bader's analysis of the density", "program": "our DFT code", "known_error": "In our tests on over 100 crystals, our DFT code's and VASP's mean charges of an element differed by 0.01 e in the median, and by about 0.3 e at most, in perchlorates, where our DFT code's match a calculation with all the electrons."}, "notes": ["Sites are numbered by element in the order of the structure's list, and are given only where an element's atoms differ by 0.05 e or more.", "A Bader charge is not an oxidation state: in a salt it's usually smaller, and in an alloy it also counts how the atoms share the space.", "Our own script averages the atoms' charges, and gives any maximum of the density on a bond between two like atoms of a non-metal or metalloid to those atoms.", "Electrons between the atoms, as in an electride, count as an atom's unless the density has a maximum there.", "The values leave out spin–orbit coupling."], "structure": {"cell": {"a": 7.437, "c": 5.376}, "sites": [["Ta", "4d", "1/3", "2/3", 0], ["Ta", "6g", 0.2352, 0, 0.25], ["Si", "6g", 0.5947, 0, 0.25], ["N", "2b", 0, 0, 0]], "relaxed_in": "r²SCAN", "starting_structure": "a calculated one from the Materials Project"}, "values": {"mean_charges_e": {"Ta": 1.11, "Si": -1.28, "N": -1.74}, "charges_of_unlike_sites_e": {"Ta1": 0.8, "Ta2": 1.32}, "mean_basin_volumes_Å3": {"Ta": 13.7, "Si": 16.9, "N": 9.7}}, "ground_state": {"method": "r²SCAN", "program": "our DFT code", "energy_above_hull_meV_per_atom": 57, "magnetic_order": "none"}, "run_times": {"this_property": ["Our DFT code, r²SCAN single point with Bader charges (18 atoms, 441 k-points): 69 s on 4 vCPUs (AMD EPYC)."]}}